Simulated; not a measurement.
{"fragment": "cyclo[CCHCHCHCH]", "formula": "C5H4", "face": "tetragonal MoSi₂(110)", "about": "Part of a network of reactions for the thermal atomic layer deposition of MoSi2 on itself. The slab was cut from the crystal at rev-vdW-DF2's lattice (a = 3.215, c = 7.867 Å), and is 6.8 Å thick, with its lowest 50% of atoms held and Mo and Si outermost. In rev-vdW-DF2 its surface energy is 8% above that of the lowest face that was tried, (112), at chemical potentials midway between those of the film's equilibria with its two neighbouring solids. In rev-vdW-DF2's tests of this slab with Cl, CO and an adatom, a finer k-mesh than the energies' moved an energy of adsorption by up to 0.005 eV (0.2%), a wider cell (where the site was the same) by 0.007 eV (0.3%), and more held layers by 0.04 eV (2.1%), where the percentages are of those energies' mean size. The film is taken to be this form of the crystal, though it may grow in another, or be amorphous.", "method": "Plane-wave PAW DFT. rev-vdW-DF2 made the structures and vibrations, from starts that learned potentials proposed, and r²SCAN+rVV10, optB88-vdW and RPBE are single points on those structures. optB88-vdW is close kin to rev-vdW-DF2, so their agreement shows little, and RPBE has no dispersion, so it binds large fragments too weakly. A star marks what is adsorbed. Each fragment is alone in its cell on a clean face, where a film that grows is crowded and rough. Energies are electronic, with no zero-point energy unless they say so. The slab is Mo28Si56, with its lowest 42 atoms held, in a cell of 1.25 nm² by 22.5 Å, with a dipole correction. Its k-mesh is 2×2 shifted for structures and 3×3 for energies, which are extrapolated from a Gaussian smearing of 0.2 eV. Each energy had a search for lower electronic states. rev-vdW-DF2's also tested for a magnet, and the other methods have spin only where it found one. Free molecules and solids were relaxed in rev-vdW-DF2 too, in cells and meshes of their own, and each method has one cutoff for them and the slab. Atoms count as bonded within 1.22 times the sum of their covalent radii plus 0.1 Å, and hollows of different stacking aren't told apart. Wavenumbers are with the slab held still, so by the reduced mass the stretch of a bond to one of its atoms is too low, by up to about half where that atom is much the lighter.", "search": "The learned potential PET-MAD relaxed 112 starts, which were made by docking it at random sites. It then tried 96 changes to the lowest. Another learned potential relaxed 144 more starts. DFT relaxed 5 of the proposed structures.", "known_errors": ["Against 9 binding energies of H, O and small molecules on Ru, Rh and Ir, derived from measurements, the mean absolute error was 0.33 eV (29% of the mean size) in rev-vdW-DF2, 0.49 (43%) in r²SCAN+rVV10, 0.33 (29%) in optB88-vdW and 0.29 (25%) in RPBE. In rev-vdW-DF2, all of them were too strong. RPBE's error is mostly that of NH₃ and two alkanes, which it binds too weakly or not at all. In rev-vdW-DF2, 7 differences between them of over 0.2 eV (0.61 on average) were 25% off, and 100% had the right sign. So rev-vdW-DF2 missed our pass mark (0.2 eV and 25%, with differences under 50% off and 85% right in sign). Trends between faces are barely tested. No measured case had a halogen, a precursor or a large ligand, or was on Mo or a compound.", "A random 75 early fragments were searched again, about three times as hard and from another seed. In rev-vdW-DF2 that found a state over 0.1 eV lower (3% of a mean formation energy) in 6 of them, by at most 0.8 eV. The larger ones among them had had about 50 to 65 starts on PET-MAD, where later ones have 112."], "formation_energy_eV": {"reaction": "5 CH4(g) → cyclo[CCHCHCHCH]* + 8 H2(g)", "rev-vdW-DF2": 5.03, "r²SCAN+rVV10": 5.79, "optB88-vdW": 5.1, "RPBE": 6.75, "range": "1.72 eV, 30% of their mean size (0.76 eV without RPBE)", "signs": "agree"}, "in_rev-vdW-DF2": {"bonded": "C to 1 Mo and 1 Si; C to 1 Mo (×4)", "bonds_to_the_slab_Å": {"C1–Si(s)": [1.9], "C1–Mo(s)": [2.27], "C2–Mo(s)": [2.35], "C4–Mo(s)": [2.39], "C6–Mo(s)": [2.37], "C8–Mo(s)": [2.33]}, "own_bonds_Å": {"C1–C2": 1.45, "C2–H3": 1.09, "C2–C4": 1.42, "C4–H5": 1.09, "C4–C6": 1.42, "C6–H7": 1.09, "C1–C8": 1.45, "C6–C8": 1.43, "C8–H9": 1.09}, "bader_charge_e": -1.05, "bader_charges_e": {"C1": -0.74, "C2": -0.16, "H3": 0.06, "C4": -0.11, "H5": 0.07, "C6": -0.13, "H7": 0.07, "C8": -0.18, "H9": 0.06}, "work_function_eV": {"clean": 4.45, "with_it": 4.03}, "d_band_centre_of_the_bonded_atoms_when_clean_eV": -0.11, "largest_move_of_a_slab_atom_Å": 0.47, "wavenumbers_cm-1": "133 209 211 294 343 401 570 630 810 815 825 842 889 899 977 1016 1043 1105 1140 1277 1323 1371 1386 3065 3068 3118 3136", "poses_and_their_eV_above_it_on_the_structures_mesh": [["C to 1 Mo and 1 Si; C to 1 Mo (×4)", 0.0], ["C to 1 Mo and 1 Si; C to 1 Mo (×3); C to 1 Si", 0.0], ["C to 1 Mo and 1 Si (×2); H to 1 Mo; C to 1 Mo", 0.08], ["C to 1 Mo and 1 Si; C to 1 Mo (×4)", 0.17], ["C to 1 Mo and 1 Si (×2); H to 1 Mo; C to 1 Mo", 0.6]], "structure_Å": "C1 0.00 0.00 1.83; C2 -0.80 -1.16 2.17; H3 -1.89 -1.19 2.23; C4 0.05 -2.24 2.51; H5 -0.27 -3.24 2.81; C6 1.39 -1.78 2.47; H7 2.28 -2.35 2.74; C8 1.36 -0.40 2.11; H9 2.23 0.27 2.18; Si(s) -0.41 1.15 0.38; Mo(s) 0.53 -1.56 0.27"}, "run_times": ["a search for a fragment's poses with the learned potential PET-MAD (93 atoms): 1,099 s on 16 vCPUs (Intel Xeon).", "relaxations with a learned potential, and not DFT (93 atoms): 27 s on one shared H100.", "rev-vdW-DF2 relaxation of a slab, 6 runs (84 to 93 atoms): 23 to 180 s each on 16 vCPUs (AMD EPYC, Intel Xeon).", "rev-vdW-DF2 single point on a slab, with a search for lower electronic states, 4 runs (84 to 93 atoms): 35 to 324 s each on 16 vCPUs (AMD EPYC, Intel Xeon).", "r²SCAN+rVV10 single point on a slab, with a search for lower electronic states, 2 runs (84 to 93 atoms): 251 to 320 s each on 16 vCPUs (Intel Xeon).", "optB88-vdW single point on a slab, with a search for lower electronic states, 2 runs (84 to 93 atoms): 54 to 63 s each on 16 vCPUs (AMD EPYC, Intel Xeon).", "RPBE single point on a slab, with a search for lower electronic states, 2 runs (84 to 93 atoms): 70 to 101 s each on 16 vCPUs (Intel Xeon).", "rev-vdW-DF2 force constants of an adsorbate by finite differences in the DFT code, 2 runs (93 atoms): 587 to 818 s each on 16 vCPUs (AMD EPYC, Intel Xeon)."]}